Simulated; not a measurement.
{"formula": "IrSbSe", "space_group": "P2_1/c", "property": "elastic stiffness", "method": {"name": "r²SCAN, from the stresses under strains of about 1% with the atoms relaxed, at 0 K", "program": "dft", "known_error": "In our tests of r²SCAN on semiconductors and insulators without moments, the bulk modulus was typically 6% from the measured one (167 crystals), and the shear modulus 4%, mostly too high (57). The strained cells have tetrahedra with Blöchl's correction."}, "notes": ["The constants are the independent ones, in Voigt's notation, with x along a and y in the plane of a and b.", "The first three moduli are a polycrystal's, as Hill's means of Reuss's and Voigt's bounds, and they give the sound speeds and the Debye temperature. The hydrostatic bulk modulus is a single crystal's, in the limit of zero pressure. The minimum conductivity is Cahill's estimate of what vibrations alone would carry in the same solid fully disordered, at high temperature, and isn't the crystal's.", "An elastically stable crystal can still have unstable vibrations.", "The values leave out spin–orbit coupling."], "caution": "The crystal's structure or ground state is in some doubt; see the notes after the results.", "values": {"bulk_modulus_GPa": 136, "shear_modulus_GPa": 79.7, "young_modulus_GPa": 200, "poisson_ratio": 0.26, "elastically_stable": true, "elastic_constants_GPa": {"C11": 252, "C12": 75.5, "C13": 69.7, "C22": 288, "C23": 72.0, "C33": 256, "C44": 74.6, "C55": 59.9, "C66": 86.9, "C15": 18.5, "C25": -7.7, "C35": 1.0, "C46": -21.5}, "density_g_per_cm3": 10.4, "hydrostatic_bulk_modulus_GPa": 136, "bulk_modulus_bounds_GPa": [136, 137], "shear_modulus_bounds_GPa": [76.6, 82.9], "universal_anisotropy_index": 0.41, "bulk_over_shear_modulus": 1.71, "young_moduli_along_x_y_z_GPa": [215, 251, 227], "linear_compressibilities_along_x_y_z_per_TPa": [2.66, 2.11, 2.59], "longitudinal_sound_speed_km_per_s": 4.83, "transverse_sound_speed_km_per_s": 2.77, "mean_sound_speed_km_per_s": 3.07, "debye_temperature_K": 332, "minimum_lattice_thermal_conductivity_W_per_m_K": 0.76}, "measured": ["Measured on IrSbSe (pyrite type, P213): density 11.04 g/cm³ (298 K, ordered, X-ray density)."], "structure": {"cell": {"a": 6.442, "b": 6.227, "c": 6.439, "beta": 104.08}, "sites": [["Ir", "4e", 0.2437, 0.0035, 0.2463], ["Sb", "4e", 0.357, 0.6278, 0.1413], ["Se", "4e", 0.1437, 0.1264, 0.8529]], "relaxed_in": "r²SCAN", "starting_structure": "a calculated one from the Alexandria database"}, "ground_state": {"method": "r²SCAN", "program": "dft", "energy_above_hull_meV_per_atom": 21, "magnetic_order": "none"}, "notes_on_the_results": {"notes": ["The remaining notes are on the crystal's structure and ground state.", "The crystal lies 21 meV per atom above another structure of this formula, one built by analogy with a form of IrSbS, in space group Pca2_1.", "Another structure of this formula, one from the Materials Project in space group P2_13, lies 19 meV per atom below the crystal.", "In r²SCAN, a gap as narrow as this crystal's is often half the real one, or less."]}, "run_times": {"this_property": ["r²SCAN relaxation in a fixed cell for the elastic constants, 8 runs (12 atoms, 1,100 k-points): from 60 s (4 steps) to 2.3 min (5 steps) on 16 vCPUs (Intel Xeon), summing to 12 min."]}}